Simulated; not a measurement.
{"material": "amorphous In₈₃Sn₁₇ oxide", "nominal_atomic_percent": {"In": 32.11, "O": 61.32, "Sn": 6.58}, "how_its_cells_were_made": "The learned potential PET-MAD-S 1.6 cooled 6 melts of about 100 atoms (starting temperature 3100 to 3400 K) at 71 to 230 K/ps, with its pressure corrected to DFT's, to 45% of their starting temperature, and then to 300 K in a few ps. VASP, in r²SCAN+rVV10 without spin, then relaxed each glass's atoms and volume at 0 K. Springs kept the hot anions from pairing. So fast a quench leaves more disorder than a real glass has, and the composition may really crystallise or unmix.", "remarks": ["Some of these results are doubtful; see the notes after them."], "cells": 5, "density": {"method": "The volume that VASP's r²SCAN+rVV10 gave after the learned potential's quench.", "known_error": "It was 4% from the measured density (root mean square) in 45 oxide glasses and dense films.", "g_per_cm3": 6.87}, "thermal_conductivity": {"method": "Calculated by the harmonic theory of Allen and Feldman, in r²SCAN+rVV10 without spin, by our plane-wave PAW DFT code. That relaxed each cell's atoms again at its volume, to 0.003 eV/Å, and found its force constants by perturbation theory, at 500 eV and Γ. They were interpolated to 4×4×4 wavevectors, with the long-ranged forces of the Born charges. A mode's diffusivity sums its couplings to the others by the heat flux, and we gave that sum's delta function a Gaussian's standard deviation of 1 meV, which is four spacings of the lower half of the modes. The modes have Bose–Einstein statistics, and the structure is frozen at every temperature. Anharmonicity, the long free paths of sound waves, any electrons' heat and a film's interfaces are left out.", "known_error": "It usually reads low, and it failed its check on films. For about 55 bulk oxide glasses at room temperature, it gave a median 0.8 of the measured value, and 0.65 to 1.1 for eight in ten. About a quarter of those were measured as diffusivities, which we multiplied by our own heat capacities. For 19 oxide and nitride films the median was 0.8 too, but that range was 0.5 to 1.6, and it predicted the changes between one laboratory's films no better than assuming none. In–Zn and In–Ga–Zn oxides read 0.45 to 0.75, and no oxide of Hf or Zr could be checked. Other temperatures are nearly unchecked, and the cold values can be much lower still, as Si₃N₄'s was at 100 K.", "numerical_tests": "In tests on three to fourteen oxide cells each, other k-points, a higher cutoff or HSE06 moved the value at 300 K by under 2%. Twice the atoms moved Al₂O₃'s by 2%, and SiO₂'s by −1 ± 8%. VASP's force constants, with our own sum, agreed within 3% in two cells.", "at_300_k_w_per_m_k": 0.804, "its_standard_error_over_the_cells": 0.02, "by_cell_at_300_k_w_per_m_k": {"1": 0.763, "2": 0.832, "3": 0.814, "4": 0.84, "5": 0.77}, "thermal_diffusivity_at_300_k_mm2_per_s": 0.324, "by_temperature_w_per_m_k": {"100 K": 0.449, "150 K": 0.591, "200 K": 0.69, "250 K": 0.758, "300 K": 0.804, "400 K": 0.859, "500 K": 0.889, "600 K": 0.906}}, "minimum_thermal_conductivity": {"method": "Cahill and Pohl's formula, for comparison, with the speeds of sound from Voigt's averages of VASP's r²SCAN+rVV10 elastic constants. For those a learned potential proposed how the ions follow a strain.", "known_error": "For about 75 oxides and nitrides, the value at 300 K was a median 1.0 times the measured one, and 0.7 to 1.6 for eight in ten. Such cells' Young's moduli average about a fifth under the measured ones, so the speeds are probably a tenth low.", "longitudinal_and_transverse_speeds_km_per_s": [4.95, 2.48], "at_300_k_w_per_m_k": 0.89, "at_high_temperature_w_per_m_k": 0.99}, "thermodynamics": {"method": "Our harmonic sums over the same r²SCAN+rVV10 modes of our DFT code, at constant volume.", "known_error": "They weren't checked against measurements. They leave out anharmonicity, expansion, the glass transition and the configurational entropy.", "heat_capacity_j_per_g_k": {"100 K": 0.163, "150 K": 0.236, "200 K": 0.292, "250 K": 0.333, "300 K": 0.361, "400 K": 0.397, "500 K": 0.417, "600 K": 0.428}, "vibrational_entropy_at_300_k_j_per_k_and_mole_of_atoms": 22.0, "zero_point_energy_mev_per_atom": 61.4}, "vibrations": {"method": "Our sums over the same harmonic r²SCAN+rVV10 modes and Allen–Feldman diffusivities of our DFT code, with the cells pooled. A participation ratio is 1 where all atoms share a mode's energy equally.", "known_error": "They weren't checked against measurements. In four cells of various glasses, VASP's wavenumbers agreed within about 5 cm⁻¹ (root mean square). So small a cell describes the lowest band poorly, and overstates a localised mode's participation ratio.", "columns": ["per cent of the modes", "their mean diffusivity in mm²/s", "per cent of the conductivity at 300 K", "their mean participation ratio at Γ", "per cent of the infrared intensity at Γ, by the Born charges of every cell"], "by_wavenumber_per_cm": {"0 to 50": [2.0, 0.805, 6.2, 0.23, 0.3], "50 to 100": [9.6, 0.471, 17.5, 0.28, 1.4], "100 to 150": [12.0, 0.424, 19.4, 0.31, 2.4], "150 to 200": [9.9, 0.391, 14.3, 0.35, 5.0], "200 to 250": [8.8, 0.27, 8.5, 0.37, 6.4], "250 to 300": [6.9, 0.184, 4.3, 0.3, 9.4], "300 to 350": [6.6, 0.212, 4.5, 0.27, 10.2], "350 to 400": [6.5, 0.257, 5.0, 0.27, 17.2], "400 to 450": [7.2, 0.295, 5.9, 0.28, 15.6], "450 to 500": [7.0, 0.292, 5.3, 0.28, 12.3], "500 to 550": [6.5, 0.254, 3.9, 0.26, 6.8], "550 to 600": [5.9, 0.223, 2.8, 0.23, 5.0], "600 to 650": [5.4, 0.163, 1.7, 0.18, 3.8], "650 to 700": [3.4, 0.084, 0.5, 0.09, 2.6], "700 to 750": [2.1, 0.039, 0.1, 0.05, 1.5], "750 to 800": [0.3, 0.004, 0.0, 0.02, 0.3]}}, "dielectric_response": {"method": "Perturbation theory in r²SCAN+rVV10 by our DFT code, on a shifted 2×2×2 mesh, with the ions' part from the harmonic modes at Γ. One soft mode can dominate that part in a cell, so these are medians over every cell.", "known_error": "These weren't themselves checked against measurements. In 356 oxide cells both constants were a median 2% above those of a method in VASP, whose static constant erred by about 25% against measured oxides. That one was 1.6 to 1.8 times too high for five of nine films with much La or Zr, and only 0.4 to 0.6 of the four highest measured constants, those of Nb₂O₅, SrTa₂O₆, LaLuO₃ and a bismuth borate.", "electronic_dielectric_constant": 4.49, "static_dielectric_constant": 16.3, "mean_born_charges_e": {"In": 3.29, "O": -2.16, "Sn": 4.06}}, "notes_on_the_results": {"remarks": ["3 of the 6 melts showed Bragg peaks at first, and ended amorphous only when cooled again, faster.", "1 of the 6 melts ended with crystallites or stacked layers, and is left out."]}, "run_times": ["r²SCAN+rVV10 relaxation, perturbation theory with a field and Allen–Feldman sums in our DFT code, 5 runs (98 to 101 atoms): 660 to 784 s each on 16 vCPUs (AMD EPYC)."]}